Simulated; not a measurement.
{"formula": "Ag2CuAsO4", "space_group": "P1", "property": "point defect", "of": {"defect": "Ag vacancy", "site": ["Ag", "1a", 0.1661, 0.7502, 0.5344]}, "method": {"name": "r²SCAN supercell at one k-point, searched from several starting structures in PBEsol, corrected for its size, and set against HSE06's band edges", "program": "VASP 6.6.1, with our DFT code for the band edges and the permittivity, and pydefect 0.10.1 for the correction", "known_error": "This sort of defect wasn't checked systematically, but donors' levels deeper than 0.1 eV were 0.4 eV from measured ones on average, and anion vacancies' 0.6 eV, and localised holes were up to 0.8 eV too deep; formation energies were 0.5 eV off for Schottky and Frenkel pairs, nearly all in halides, and a like calculation of neutral oxygen vacancies was 0.8 eV off."}, "notes": ["The remaining notes are on the crystal's structure and ground state.", "r²SCAN binds monovalent Cu in oxides too weakly against divalent Cu and the metal, by about 0.1 eV for each Cu atom in our test against measurement. So it makes Cu₂O unstable against CuO and Cu, though the real one is stable.", "r²SCAN puts Cu's and Ag's filled d levels too high, so such a compound's gap is typically 0.8 to 1.5 eV too narrow, and can close."], "caution": "Some of these results are doubtful; see the notes after them.", "values": {"host_band_gap_eV": 1.1, "stable_charges": [0, -1], "further_charges_may_be_stable": true, "transition_levels": [{"charges": "0/-1", "above_valence_band_eV": null, "below_conduction_band_eV": null}], "formation_energy_with_fermi_level_at_valence_band_top_eV": {"0": null, "-1": 1.23}, "formation_energy_with_fermi_level_in_mid_gap_eV": null, "growth_for_these_energies": {"favours_the_defect": "most", "chemical_potentials_from_elements_at_0_K_eV": {"Ag": 0.0}, "in_equilibrium_with": ["the phases into which the crystal would decompose, in its place", "elemental Ag"]}, "unpaired_electrons": {"0": 1, "-1": 0}}, "structure": {"cell": {"a": 4.998, "b": 5.058, "c": 5.294, "alpha": 63.7, "beta": 64.95, "gamma": 85.22}, "sites": [["Ag", "1a", 0, 0, 0], ["Ag", "1a", 0.1661, 0.7502, 0.5344], ["Cu", "1a", 0.3814, 0.6061, 0.9755], ["As", "1a", 0.7407, 0.3126, 0.4837], ["O", "1a", 0.0924, 0.2628, 0.2618], ["O", "1a", 0.5272, 0.9908, 0.6308], ["O", "1a", 0.6147, 0.5976, 0.2576], ["O", "1a", 0.753, 0.3794, 0.7667]], "relaxed_in": "r²SCAN", "starting_structure": "a calculated one from the Alexandria database"}, "ground_state": {"method": "r²SCAN", "program": "our DFT code", "energy_above_hull_meV_per_atom": 71, "magnetic_order": "none"}, "notes_on_the_results": {"notes": ["Charges from +1 to −1 were calculated, in a supercell of 64 atoms whose images lie 10.1 Å apart. There, at one mean-value k-point, away from Γ, VASP relaxed ten defect structures with PBEsol, and then, with r²SCAN, the best at each charge that the defect held. A relaxation stops, often at its first step in the second functional, once it is predicted to gain under 4 meV more in the first or 8 meV in the second, and that gain is counted. One that runs out of steps may have up to 50 meV left. The size correction (after Kumagai and Oba) uses a static permittivity of 10.7 to 12.7 by axis. Of two sites it is on the one that is lowest at a charge of −1, by 0.00 eV in PBEsol. Its other charges were started only there, and on another site its levels may differ.", "Aligned by the mean electrostatic potential, HSE06's valence-band top lies 0.74 eV below r²SCAN's, and its conduction-band bottom 0.04 eV above r²SCAN's, whose gap is 0.31 eV with the supercell's settings. Unless it is said below, a deep level stays put while those edges move, so its depth changes by that edge's shift.", "At the level (0/−1) the hole is localised on a single Cu (one with 4 O neighbours). Its energy is taken from the orbital that it empties, in the distorted cell with that orbital filled, since r²SCAN would spread it out, and moves with the valence-band top from r²SCAN to HSE06. It isn't known whether the defect can turn positive, since no starting structure put a second hole into the first one's distortion. It isn't clear whether one of its orbitals shifts with a band edge from r²SCAN to HSE06, which leaves its acceptor level (between 0.68 and 1.00 eV above the valence-band top) and its formation energy unsettled.", "At a charge of −1, its 4 nearest O (at first 2.39 to 2.59 Å away) move about 0.05 Å outwards, and its nearest Cu (at first 2.76 Å away) moves about 0.05 Å outwards. At a charge of 0 the defect has the localised hole. 82% of its orbital is on one Cu. The Cu's 4 bonds to O, of 1.91 to 2.22 Å, change by between −0.25 and +0.11 Å. The Cu moves 0.34 Å relative to those neighbours.", "These energies put the crystal 71 meV per atom above its competing phases of other formulas, so it is taken as level with them, which narrows the chemical potentials' range or fixes them.", "At a charge of 0 the defect can capture an electron from the conduction-band bottom, which frees 0.42 eV. Its luminescence isn't settled, since its level (0/−1) turns on whether one of its orbitals moves with a band edge, which is in doubt, so these numbers are only for information. The atoms then move, by 4.4 amu^½ Å in mass-weighted distance, and give 0.35 eV to phonons, so the emission peaks at 0.07 eV. Of that relaxation, 0.11 eV is the correction for the cell's size, mostly for the ions' polarisation beyond it. The motion and its forces are only those within the cell. By the forces that set off that motion, the phonons' mean energy is 26 meV, and so the Huang–Rhys factor is 13. That makes the band 0.23 eV wide at half its height in the cold, and 0.33 eV at 300 K. The two states' parabolas cross 0.00 eV up, which is the classical barrier to capture without light. Any error in HSE06's gap passes into these energies.", "By this method a hole also traps itself in the perfect crystal, by perhaps 0.17 eV, so no more than the rest of its depth binds it to the defect.", "These numbers aren't settled, and are only for information. With the Fermi level at the valence-band top, the formation energy came out at 0.55 eV at a charge of 0. Counted from the valence-band top, the runs put the level (0/−1) at 0.68 eV. In mid-gap the formation energy came out at 0.55 eV.", "O₂ is taken as no richer than at 1000 K and 1 bar, and all else is at 0 K. No growth is in equilibrium with so unstable a crystal. Its own atoms' chemical potentials are on average 0.07 eV higher than those that are used, and one element's may be many times that, which would shift the formation energies, but not the levels."]}, "run_times": {"this_property": ["Our DFT code, r²SCAN single point (8 atoms, 100 k-points): 7 s on 4 vCPUs (Intel Xeon 6975P-C).", "Our DFT code, HSE06 single point with band energies (8 atoms, 150 k-points, bands at 2 k-points): 2.1 min on 16 vCPUs (AMD EPYC).", "Our DFT code, r²SCAN single point with band energies (8 atoms, 180 k-points, bands at 4 k-points): 24 s on 4 vCPUs (Intel Xeon 6975P-C).", "Our DFT code, r²SCAN DFPT Γ-point phonons, permittivity and Born charges with their ground state (8 atoms, 216 k-points, further k-points of its own for the field's response): 1.9 min on 16 vCPUs (AMD EPYC).", "pydefect, finite-size charge corrections, 15 runs: 2 s each on 4 vCPUs, summing to 30 s.", "Its runs, timed or not, include those on the perfect crystal, and any on an element, but not those behind its hull of competing phases."]}}